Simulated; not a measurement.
{"formula": "CaSn(BO3)2", "space_group": "R-3", "property": "Seebeck coefficient against doping and temperature", "of": {"carriers": "electrons"}, "method": {"name": "Boltzmann equation at a constant relaxation time, on HSE06's bands with spin–orbit coupling, as our own script fitted them to its levels and r²SCAN's", "program": "The DFT code and BoltzTraP2 26.3.1"}, "notes": ["BoltzTraP2 interpolated the bands from 315 k-points that symmetry leaves distinct, and misses further points near the edges by about 1 meV.", "Each mass is that of one parabolic band with as many electrons and the same conductivity or Seebeck coefficient.", "The values without an axis are for grains of all orientations side by side.", "While one sign of carrier conducts, the coefficient depends on how the relaxation time changes with energy, and not on its length. The second set of values has scattering in proportion to the density of states, which in doped crystals missed measurements by more, nearly always falling short, and sometimes had the wrong sign.", "The highest power factor is sought among the dopings of 10¹⁷ to 10²¹ per cm³ that give the coefficient the carriers' own sign, and leave the Fermi level within 0.5 eV of the gap.", "Doping only moves the Fermi level in the static crystal's bands, which is crude at 10²¹ per cm³. Phonon drag and polarons are left out, and whether the crystal can be so doped or so heated isn't calculated.", "The remaining notes are on the crystal's structure and ground state.", "The gap in r²SCAN is typically 20 to 30% too narrow, by our tests."], "caution": "Some of these results are doubtful; see the notes after them.", "structure": {"cell": {"a": 4.868, "c": 16.104}, "sites": [["Ca", "3a", 0, 0, 0], ["Sn", "3b", 0, 0, 0.5], ["B", "6c", 0, 0, 0.2396], ["O", "18f", 0.0292, 0.7331, 0.2419]], "relaxed_in": "r²SCAN", "starting_structure": "a measured one from the Crystallography Open Database"}, "values": {"net_doping_per_cm3": [1e+18, 1e+19, 1e+20, 1e+21], "seebeck_coefficient_microvolt_per_K": {"300 K": [-452, -258, -97, -30], "600 K": [-547, -350, -168, -57], "900 K": [-606, -409, -220, -81]}, "seebeck_coefficient_with_scattering_by_density_of_states_microvolt_per_K": {"300 K": [-398, -209, -61, -8], "600 K": [-488, -293, -115, -20], "900 K": [-541, -344, -156, -36]}, "seebeck_coefficient_by_axis_microvolt_per_K": {"a": {"300 K": [-454, -260, -99, -34], "600 K": [-550, -354, -172, -62], "900 K": [-612, -414, -226, -87]}, "c": {"300 K": [-446, -252, -89, 5], "600 K": [-530, -333, -148, -2], "900 K": [-575, -377, -184, -15]}}, "conductivity_over_relaxation_time_1e18_per_ohm_m_s": {"300 K": [0.04, 0.4, 3.8, 28], "600 K": [0.037, 0.37, 3.6, 27], "900 K": [0.035, 0.35, 3.3, 26]}, "conductivity_over_relaxation_time_by_axis_1e18_per_ohm_m_s": {"a": {"300 K": [0.049, 0.48, 4.7, 38], "600 K": [0.046, 0.46, 4.5, 37], "900 K": [0.044, 0.44, 4.3, 36]}, "c": {"300 K": [0.022, 0.22, 1.9, 7.1], "600 K": [0.019, 0.19, 1.7, 6.7], "900 K": [0.016, 0.16, 1.4, 6.1]}}, "fermi_level_above_the_conduction_band_bottom_eV": {"300 K": [-0.07, -0.01, 0.1, 0.39], "600 K": [-0.2, -0.08, 0.07, 0.38], "900 K": [-0.35, -0.17, 0.03, 0.36]}, "conductivity_mass_in_electron_masses": {"300 K": [0.71, 0.71, 0.75, 1.0], "600 K": [0.75, 0.76, 0.79, 1.0], "900 K": [0.81, 0.82, 0.84, 1.1]}, "seebeck_mass_in_electron_masses": {"300 K": [0.72, 0.73, 0.75, 1.0], "600 K": [0.76, 0.76, 0.78, 0.97], "900 K": [0.8, 0.8, 0.82, 0.95]}, "highest_power_factor_over_relaxation_time_1e10_W_per_m_K2_s": {"300 K": 3.7, "600 K": 11, "900 K": 20}, "doping_at_that_power_factor_per_cm3": {"300 K": 6e+19, "600 K": 2e+20, "900 K": 4e+20}, "seebeck_coefficient_at_that_power_factor_microvolt_per_K": {"300 K": -131, "600 K": -126, "900 K": -130}, "gap_of_these_bands_eV": 5.88}, "ground_state": {"method": "r²SCAN", "program": "dft", "energy_above_hull_meV_per_atom": 0, "magnetic_order": "none"}, "notes_on_the_results": {"notes": ["The bands are r²SCAN's, corrected by a fit to HSE06's own levels at 52 k-points. Near the edges the fit misses a point that is left out of it by about 3 meV, on average.", "The bands have a gap of 5.88 eV, against a gap of 4.73 eV in r²SCAN with spin–orbit coupling.", "Within 0.3 eV of their bottom, the conduction bands have minima at Γ (one valley)."], "on_the_method": {"known_error": "In our only tests with gaps over 1 eV in r²SCAN, on three oxides and TiCoSb, whose gaps reach 2.2 eV, it fell short of all 14 measured coefficients, typically by a third."}}, "run_times": {"this_property": ["r²SCAN+SOC single point with band energies, 5 runs (10 atoms, 98 k-points): from 5 s (bands at 14 k-points) to 16 s (bands at 132 k-points) on 16 vCPUs (AMD EPYC), summing to 61 s.", "r²SCAN+SOC single point with band energies (10 atoms, 98 k-points, bands at 3 k-points): 12 s on 4 vCPUs (AMD EPYC).", "Gaussian-process model of a hybrid's correction to the bands, 3 runs: 2 s each on 4 vCPUs (Intel Xeon), summing to 6 s.", "HSE06+SOC single point with band energies, 2 runs (10 atoms, 4×4×4 k-mesh, light settings): 53 s (bands at 17 k-points) and 57 s (bands at 21 k-points) on 16 vCPUs (AMD EPYC).", "BoltzTraP2, band interpolation and Boltzmann transport (10 atoms, 8 bands, 315 irreducible k-points): 14 s on 4 vCPUs (Intel Xeon).", "BoltzTraP2, band interpolation and search for valleys (10 atoms, 8 bands, 315 irreducible k-points): 4 s on 4 vCPUs (Intel Xeon).", "Together these used 48 vCPU-minutes."]}}